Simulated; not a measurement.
{"formula": "YCu2", "space_group": "Imma", "property": "the elastic constants, and the bulk, shear and Young's moduli", "method": {"name": "small strains, starting from the crystal as relaxed in vdW-DF-cx", "program": "VASP 6.6.1", "run_in": "vdW-DF-cx", "as_run": ["VASP strained the relaxed crystal, in vdW-DF-cx."], "in_general": "The cell is strained slightly along each independent direction, its atoms are relaxed, and the elastic constants are read from the stresses, in the ground state's own method and magnetic order. The moduli are Hill's means for a dense polycrystal at 0 K. They say how a perfect crystal gives at first, and nothing of when it yields or breaks. Our DFT code, VASP or ABINIT gives the forces and stresses, and our own scripts fit the constants to them. Outside our DFT code they also relax the atoms, and they correct VASP's stress for its cutoff."}, "notes": ["VASP strained the relaxed crystal, in vdW-DF-cx."], "structure": {"cell": {"a": 4.251, "b": 6.739, "c": 7.256}, "sites": [["Y", "4e", 0, 0.25, 0.0449], ["Cu", "8h", 0, 0.0525, 0.6646]], "relaxed_in": "vdW-DF-cx", "starting_structure": "a measured one from the Crystallography Open Database"}, "values": {"bulk_modulus_in_GPa": null, "shear_modulus_in_GPa": null, "Young's_modulus_in_GPa": null}, "notes_on_the_results": {"notes": ["Stiffness: no result. A strained cell's calculation didn't finish."]}, "run_times": {"this_calculation": ["The learned potential PET-OMat, finite-difference Hessian to precondition DFT's relaxation, 3 runs (6 atoms): 11 s each on 4 vCPUs (AMD EPYC), summing to 33 s.", "VASP, vdW-DF-cx relaxation in a fixed cell for the elastic constants, 2 runs (6 atoms, 16×16×16 k-mesh): 2.5 h (7 steps) and 4.8 h (10 steps) on 16 vCPUs (AMD EPYC).", "VASP, vdW-DF-cx relaxation in a fixed cell for the elastic constants, unfinished (6 atoms, 16×16×16 k-mesh): 6.0 h on 16 vCPUs (Intel Xeon).", "Together these used 213 vCPU-hours."]}}